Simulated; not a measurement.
{"property": "capture of carriers at a defect's level", "host": "4H-SiC", "formula": "SiC", "space_group": "P6_3mc", "defect": "Cl on a site of C", "symbol": "Cl_C", "level": "(+2/+1)", "lies_on": "the hexagonal site of C", "series": ["Capture at the levels of Cl_C in 4H-SiC", "Capture at the (+2/+1) level of Cl_C in 4H-SiC, alone and with a neighbouring defect", "Capture at the (+2/+1) level of defects on a site of C in 4H-SiC", "Capture at the (+2/+1) level of Cl on a group-IV site, in several hosts"], "method": "Every value is calculated by DFT, and not measured, in our plane-wave PAW DFT code. Each is under its method's name: the screened hybrid HSE06; DD-r²SCAN, which is r²SCAN with a share of 1/ε∞ = 0.151 of unscreened exact exchange; the middle-range hybrid HISS; or plain r²SCAN, whose gap is too narrow. The cell has 160 sites, on r²SCAN's lattice, with a shifted 2×2×2 k-mesh and smooth cutoffs centred on 390 eV (HSE06, DD-r²SCAN, HISS and r²SCAN). Each charge's start came from a search of many sites, shapes and spins in r²SCAN and HSE06, on an earlier build. HSE06 relaxed those starts. To find two states that a downhill path joins, one charge's structure is then given the other charge and relaxed. Each method relaxed both states at those spins, and followed each along the line through the minima, with closed shells kept unpolarised. Lower electronic states were searched for at both minima's structures, and not at the other points. The points take a looser SCF tolerance than the default, which moved a test's energy by under 0.2 meV. Where the carrier leaves its orbital on the defect, the difference of the two curves is extended as a straight line. Levels have Kumagai and Oba's correction (Phys. Rev. B 89, 195205), and count from that method's own band edges. The ions beyond the cell are added, as a second vibration that a point charge displaces, to the relaxation energies, Huang–Rhys factors, light, barriers and cross-sections. Cross-sections follow Alkauskas, Yan and Van de Walle (Phys. Rev. B 90, 075202), on each method's anharmonic curves. All take HSE06's electron–phonon coupling with the bands within 26 meV of the edge, uncorrected for the cell's charge, and a point charge's Sommerfeld factor at HSE06's harmonic mean mass. That analysis is by our own code. There is no spin–orbit coupling, dispersion term, vibrational entropy or narrowing of the gap by vibrations.", "lab_check": {"result": "This kind missed most of the marks that were set before it was compared with measurements. Only its levels passed. The figures are HSE06's, mostly for Si, Ge and GaN, and no gate oxide or silicon nitride was checked.", "levels": "Passed in HSE06 and DD-r²SCAN, and missed in the other two. 55 of 57 were found, and missed by 0.13 eV on average (10% of the gap), and by up to 0.67. DD-r²SCAN's missed by 0.13, HISS's by 0.18 and r²SCAN's by 0.28. Differences within a host missed by 0.14 eV, which is 90% of their mean size, though those over 0.2 eV had the right sign in 93% of pairs. The only three in oxides (Ga₂O₃ and ZnO) were all about 0.4 eV too shallow (34 to 71% of their depth). HSE06's gaps of GaN and AlN are 8% too narrow, and the other hybrids' 5 to 16% too wide. Oxides' gaps may be further off.", "relaxation_energies": "Missed. 20 were too large by 0.17 eV on average (53% of the measured mean), as an offset and not a factor, and the other hybrids' were larger still. In GaN about 0.07 eV of that comes from how the measured ones are defined. Changes within a host were good to 28%, and those over 0.1 eV had the right sign in 96% of pairs. Ten phonon energies were 37% too low, largely as they leave out the ions beyond the cell.", "light": "Missed. All 16 energies were too low, by 0.45 eV on average (17%; DD-r²SCAN's missed by 12% and HISS's by 11%) and by up to 1.3 in ZnO, though changes over 0.2 eV within a host all had the right sign. Ten widths in GaN were within 11% on average, but their order was unreliable.", "cross_sections": "Missed badly. 30 of 44 got a value. The 16 that release under three times their relaxation energy were off by a median factor of 10, and by up to 10⁵. The other 14 were off by a median factor of about 6,000, and by up to 10¹⁰ or more, nearly all too low, as were all 7 at attractive centres.", "barriers": "Missed. The cross-sections' own had a value for only 11, which missed by 0.02 eV on average, or as much as their size. Of the 16 classical barriers on the curves, 8 were under 0.1 eV, and the rest were 0.12 to 2.3 eV. So a high barrier or a small cross-section here doesn't show that the real capture is slow."}, "known_error": "A random sample, of 69 levels of 25 defects, was repeated in HSE06 in a cell about twice as large, at one k-point. In gaps over 2 eV the levels moved by 0.3% of the gap on average, the relaxation energies by 1.5% of their mean and the barriers by 5% of theirs. In narrower gaps those were 1.3%, 7% and 27%, the last mostly in a few cases. Cross-sections typically moved under twofold, but at worst by over 10⁵ (in Ge). By the later, fuller set of those repeats, about one in nine distances between the minima, and one in seven Huang–Rhys factors, moved by 10% or more. Searching 26 crossings in all coordinates changed their barriers by about 20% of their mean, and lowered 5 by over 0.1 eV. In a small cell, VASP's HSE06 repeated 172 sums of the two relaxation energies to 0.3% of their mean in the wider gaps, and to 0.5% in the narrower. In one more it ended in another electronic state, and was 55% higher. A barrier that rests on an extended curve is rough. Searching 61 defects again, with three times the random moves, found a lower state at 7 of their 183 stable charges (4%).", "definitions": "Q is the mass-weighted distance along the straight line from the higher charge's minimum (x = 0) to the lower's (x = 1). A charge's relaxation energy is its energy at the other's structure above its own minimum. Its phonon energy is from the cell's curvature along Q about that minimum, and its Huang–Rhys factor counts the phonons in its relaxation. A barrier on the curves is the least classical energy at which the two states meet, with the carrier at its band's edge. Tunnelling or a crossing off the line can make a real activation energy far lower, and a repulsive centre's field adds to it. Marcus's is (released − λ)²/4λ, for the mean relaxation energy λ, where the two are within twofold. A capture is inverted if it releases more than the final charge's relaxation energy. Light's energies are vertical ones, between the level and that band's edge. They're given where they lie in the gap and both charges keep the carrier on the defect, and don't show that it glows. A width is at half height, for a Gaussian. It takes one vibration along the line for all those in the cell, and so is narrower than they would give wherever soft and stiff ones both take part. A cross-section is for direct capture by many phonons alone, into one final structure, and is the coefficient over √(3kT/m), with the density-of-states mass. It leaves out capture through excited or hydrogen-like states, other vibrations, Auger capture and light, so a real one can be far larger. The carrier is taken to be in its band, though many oxides trap holes by themselves. A host's atom between the sites, with an empty site beside it, has sometimes just swung aside by about 1 Å, with its bonds whole. A small v is a vacancy.", "notes_with_values_in_HSE06_unless_they_name_another_method": ["Some of these results are doubtful; see the notes after them."], "band_gap_eV": {"HSE06": 3.14, "DD-r²SCAN": 3.5, "HISS": 3.68, "r²SCAN": 2.61}, "level_above_valence_band_eV": {"HSE06": 2.21, "DD-r²SCAN": 2.39, "HISS": 2.62, "r²SCAN": 1.78}, "distance_between_the_minima_u½Å": {"HSE06": 0.91, "DD-r²SCAN": 0.93, "HISS": 0.96, "r²SCAN": 0.86}, "longest_move_of_an_atom_Å": {"HSE06": 0.12, "DD-r²SCAN": 0.11, "HISS": 0.11, "r²SCAN": 0.11}, "part_of_each_relaxation_energy_from_ions_beyond_the_cell_eV": 0.09, "states": [{"charge": 2, "net_spin_μB": 1, "structure_in_HSE06": "One Cl lies on a 4-fold site of C, with 4 Si at 2.26 to 2.51 Å.", "relaxation_energy_eV": {"HSE06": 0.44, "DD-r²SCAN": 0.5, "HISS": 0.56, "r²SCAN": 0.39}, "phonon_energy_meV": {"HSE06": 56, "DD-r²SCAN": 60, "HISS": 62, "r²SCAN": 55}, "Huang_Rhys_factor": {"HSE06": 7.1, "DD-r²SCAN": 7.6, "HISS": 8.3, "r²SCAN": 6.3}}, {"charge": 1, "net_spin_μB": 0, "structure_in_HSE06": "One Cl lies on a 4-fold site of C, with 4 Si at 2.25 to 2.62 Å. Of the host's other atoms, these have drawn together: Si–Si from 3.08 to 2.47 Å, Si–Si from 3.08 to 2.47 Å and Si–Si from 3.08 to 2.49 Å.", "relaxation_energy_eV": {"HSE06": 0.3, "DD-r²SCAN": 0.35, "HISS": 0.39, "r²SCAN": 0.27}, "phonon_energy_meV": {"HSE06": 54, "DD-r²SCAN": 58, "HISS": 61, "r²SCAN": 52}, "Huang_Rhys_factor": {"HSE06": 4.6, "DD-r²SCAN": 5.3, "HISS": 5.7, "r²SCAN": 4.3}}], "electron_capture": {"reaction": "Cl_C(+2) + e⁻ → Cl_C(+1)", "centre": "attractive", "energy_released_eV": {"HSE06": 0.94, "DD-r²SCAN": 1.11, "HISS": 1.06, "r²SCAN": 0.83}, "barrier_on_the_curves_eV": {"HSE06": "not found, as the level stops moving", "DD-r²SCAN": "not found, as the level stops moving", "HISS": "not found, as the level stops moving", "r²SCAN": "not found, as the level stops moving"}, "Marcus's_barrier_eV": {"HSE06": 0.21, "DD-r²SCAN": 0.27, "HISS": 0.18, "r²SCAN": 0.18}, "emitted_light_eV": {"HSE06": 0.64, "DD-r²SCAN": 0.76, "HISS": 0.67, "r²SCAN": 0.55}, "its_width_at_0_K_eV": {"HSE06": 0.3, "DD-r²SCAN": 0.32, "HISS": 0.33, "r²SCAN": 0.3}, "absorbed_light_that_frees_the_carrier_eV": {"HSE06": 1.38, "DD-r²SCAN": 1.62, "HISS": 1.62, "r²SCAN": 1.22}, "no_cross_section": "The curves give none."}, "hole_capture": {"reaction": "Cl_C(+1) + h⁺ → Cl_C(+2)", "centre": "repulsive", "energy_released_eV": {"HSE06": 2.21, "DD-r²SCAN": 2.39, "HISS": 2.62, "r²SCAN": 1.78}, "Marcus's_barrier_eV": {"HSE06": 2.27, "DD-r²SCAN": 2.24, "HISS": 2.4, "r²SCAN": 1.57}, "emitted_light_eV": {"HSE06": 1.76, "DD-r²SCAN": 1.89, "HISS": 2.06, "r²SCAN": 1.39}, "its_width_at_0_K_eV": {"HSE06": 0.46, "DD-r²SCAN": 0.48, "HISS": 0.51, "r²SCAN": 0.43}, "absorbed_light_that_frees_the_carrier_eV": {"HSE06": 2.5, "DD-r²SCAN": 2.74, "HISS": 3.01, "r²SCAN": 2.05}, "doubts_on_the_cross_section": "In HSE06 the capture releases over three times its relaxation energy, where one vibration gives far too little, and other routes usually take over. The coupling along the line is very weak, as it is where symmetry forbids it, so other vibrations, or a band just past the edge, may carry the capture.", "direct_multiphonon_cross_section_at_300_K_cm²": {"HSE06": "under 1e-24", "DD-r²SCAN": "under 1e-24", "HISS": "under 1e-24", "r²SCAN": "under 1e-24"}, "in_HSE06": {"coupling_eV_per_u½Å": 0.0024, "coupling_taken_at": "Cl_C(+2)", "Sommerfeld_factor_at_300_K": 0.0028}}, "agreement_between_methods": {"the_level_lies": {"in the gap's upper half": "HSE06, DD-r²SCAN, HISS and r²SCAN"}, "the_electron's_capture_is": {"inverted": "HSE06, DD-r²SCAN, HISS and r²SCAN"}, "the_hole's_capture_is": {"inverted": "HSE06, DD-r²SCAN, HISS and r²SCAN"}, "range_of_λ_among_the_hybrids_as_percent_of_its_mean": 25}, "atoms_in_HSE06": {"orbital_that_takes_the_carrier": "By Löwdin's projections at x = 0.5 and one k-point, which can make like atoms differ, it has 32% on Si4 (mostly p), and 18% on the half of the atoms that is furthest from the defect.", "bonds_and_near_distances_that_change_most_Å_from_+2_to_+1": ["Si7–Si4 2.616 → 2.472", "Si4–Si5 2.608 → 2.473", "Si4–Si6 2.621 → 2.492", "Si4–Cl1 2.511 → 2.621", "Si7–C2 1.894 → 1.937", "Si5–C1 1.884 → 1.924"], "columns": "atom | place at x = 0, in Å from the defect's middle | move to x = 1, in Å | moments at x = 0 and 1, in μB | Bader charges likewise", "nearest_atoms": ["Cl1 | 0.00 0.00 0.00 | 0.00 0.01 0.01 | 0.02 0.00 | -0.91 -0.91", "Si1 | -1.84 -1.07 0.75 | 0.01 0.00 0.00 | 0.01 0.00 | 2.84 2.84", "Si2 | 1.84 -1.07 0.75 | 0.00 0.00 0.00 | 0.01 0.00 | 2.84 2.83", "Si3 | 0.00 -0.01 -2.26 | 0.00 0.00 0.02 | 0.00 0.00 | 2.84 2.84", "Si4 | 0.00 2.37 0.84 | 0.00 0.11 0.04 | 0.26 0.00 | 2.44 1.99", "Si5 | -1.53 4.46 0.64 | 0.05 -0.03 0.02 | 0.06 0.00 | 2.84 2.82", "Si6 | 1.54 4.47 0.64 | -0.04 -0.03 0.02 | 0.06 0.00 | 2.85 2.83", "Si7 | 0.00 3.58 3.16 | 0.00 0.00 -0.06 | 0.07 0.00 | 2.83 2.81", "C1 | -3.08 5.32 0.00 | 0.01 -0.01 0.01 | 0.01 0.00 | -2.85 -2.85", "C2 | 0.00 3.56 5.05 | 0.00 0.00 -0.02 | 0.01 0.00 | -2.85 -2.85"]}, "curves_in_HSE06": {"columns": "x | Q in u½Å | the cell's energy in eV above its own minimum, of Cl_C(+2) | of Cl_C(+1). Brackets mark a point that the curve leaves out, as one charge's electrons are changing their state there or before it, and a dash one that wasn't obtained.", "points": ["-3.39 | -3.07 | 2.600 | –", "-2.80 | -2.54 | 1.668 | (2.148)", "-1.56 | -1.41 | 0.503 | 0.961", "-0.65 | -0.59 | 0.114 | 0.475", "0.00 | 0.00 | 0.000 | 0.209", "0.25 | 0.23 | 0.020 | 0.127", "0.50 | 0.45 | 0.083 | 0.061", "0.75 | 0.68 | 0.194 | 0.017", "1.00 | 0.91 | 0.355 | 0.000", "1.74 | 1.58 | 1.163 | 0.191", "2.28 | 2.07 | 2.085 | 0.636", "2.82 | 2.56 | 3.339 | 1.426", "3.37 | 3.05 | 4.951 | 2.624"]}, "host_crystal": {"primitive_cell_Å": ["3.0779 0.0000 0.0000", "-1.5390 2.6655 0.0000", "0.0000 0.0000 10.0772"], "supercell_matrix": [[0, 4, 0], [2, -1, -1], [-5, -2, 0]], "nearest_image_Å": 12.3, "means_over_directions_in_r²SCAN": {"optical_permittivity": 6.64, "static_permittivity": 10.0, "mean_longitudinal_optical_phonon_meV": 121}, "masses_of_one_band_and_valley_in_HSE06": {"electron": {"density_of_states": 0.35, "harmonic_mean": 0.34}, "hole": {"density_of_states": 1.6, "harmonic_mean": 0.68}}}, "notes_on_the_results": {"notes_with_values_in_HSE06_unless_they_name_another_method": ["In the search for starts Cl_C(+1) had another spin within 0.1 eV, so its spin is undecided.", "In HSE06, DD-r²SCAN, HISS and r²SCAN the level stops moving along the line before it reaches the conduction band. An excited state, which an extended curve may follow, or other motions could still take it there, so this doesn't show that electrons are captured slowly."]}, "run_times": ["HSE06 relaxation and search for lower electronic states in our DFT code, 3 runs (160 atoms): 22 to 31 s each on one H200.", "HSE06 in our DFT code: both charges' relaxations, the points of both curves, and the searches for lower electronic states (160 atoms): 192 s on one H200.", "HSE06 relaxation of the perfect supercell, and band edges in the primitive cell, in our DFT code (160 atoms): 12 s on one H200.", "HSE06 electron–phonon couplings with the band edges in our DFT code (160 atoms): 97 s on one H200.", "DD-r²SCAN in our DFT code: both charges' relaxations, the points of both curves, and the searches for lower electronic states (160 atoms): 201 s on one H200.", "DD-r²SCAN relaxation of the perfect supercell, and band edges in the primitive cell, in our DFT code (160 atoms): 15 s on one H100.", "HISS in our DFT code: both charges' relaxations, the points of both curves, and the searches for lower electronic states (160 atoms): 214 s on one H200.", "HISS relaxation of the perfect supercell, and band edges in the primitive cell, in our DFT code (160 atoms): 33 s on one H200.", "r²SCAN in our DFT code: both charges' relaxations, the points of both curves, and the searches for lower electronic states (160 atoms): 830 s on 32 vCPUs (AMD EPYC).", "r²SCAN relaxation of the perfect supercell, and band edges in the primitive cell, in our DFT code (160 atoms): 17 s on 32 vCPUs (AMD EPYC)."]}